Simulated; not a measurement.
{"material": "amorphous SiO₂/largely crystalline HfO₂ with an oxide layer of 75% Nb and 25% Ta", "family": "dipole layers between amorphous silica and largely crystalline hafnia", "design": {"dopant": "Ta", "codopant": "Nb", "share": 75}, "added_cations_1e14_per_cm2": {"Nb": 5.44, "Ta": 1.81}, "method": "Learned potentials made this structure. NEP89 quenched the two films, and PET-MAD relaxed them, and then, with every mass set to 25 u, melted the middle of the stack at 5000 K, held it at 3200 K for 4.5 ps, cooled it to 1400 K in 9 ps and then to 100 K, and relaxed it. r²SCAN at 500 eV (PAW, Γ point, dipole correction) then relaxed it for up to 12 steps, towards 0.12 eV/Å. Atoms tagged 0 stayed where the potentials put them, and those tagged 2 moved as one body. The undoped stacks' and crystalline oxides' values were calculated beforehand in the DFT code, with the same PAW files. A threshold shift is the vacuum step of a blank, which is the same stack with a layer of HfO₂, less this stack's.", "check_against_measurements": "This method missed its check: for six elements, differences between mean shifts were 0.32 V off, where 0.25 was allowed and predicting no change gives 0.44. That supports a large change's direction, and not its size. The other quantities are unchecked. No measured shift was compared for Nb.", "limits": "There is no silicon channel, gate metal or fixed charge, and the layer was put at the interface by hand. The potentials have no explicit long-range electrostatics. PET-MAD's energies favour large dipoles more than r²SCAN's do, so it probably exaggerates differences between layers. The slab's free faces can set its gap. The melt's height is fixed by an assumed volume for each oxide, which the added thickness mostly repeats.", "note": "This is one small glass. Its step scatters from glass to glass by 0.6 to 1.2 V, depending on the layer, so only the mean of many is a prediction. A state's shares are as the DFT code divides it among the atoms, and another division would give other shares.", "zero_of_the_shifts": "The blank only adds HfO₂ to HfO₂, which should shift nothing, yet its vacuum step lies 0.26 ± 0.05 V from that of the stack with no layer, for an unknown cause. So the zero of these shifts is unsure by about that much, and those from the blank were mostly more negative than the measured ones.", "threshold_shift_of_all_cells_V": {"mean": -0.292, "standard_error": 0.065, "cells": 128, "mean_from_the_stack_with_no_layer": -0.027}, "r2SCAN": {"vacuum_step_hafnia_less_silica_eV": -1.961, "slab_gap_eV": 3.271, "highest_filled_state_shares": {"O": 0.96, "Si": 0.01, "Hf": 0.01, "Nb": 0.01, "Ta": 0.0}, "lowest_empty_state_shares": {"O": 0.32, "Si": 0.01, "Hf": 0.02, "Nb": 0.63, "Ta": 0.02}, "threshold_shift_V": 0.184, "largest_force_left_eV_per_angstrom": 0.1, "dopants": {"Nb": {"effective_coordination_number": 5.09, "oxygen_bond_angstrom": 1.949, "share_of_its_oxygens_on_Si": 0.3, "share_of_its_oxygens_on_Hf": 0.56}, "Ta": {"effective_coordination_number": 5.34, "oxygen_bond_angstrom": 1.946, "share_of_its_oxygens_on_Si": 0.64, "share_of_its_oxygens_on_Hf": 0.18}}, "Si_O_Si_bridges": 40, "oxygens_on_one_Si": 16, "O_O_bonds": 0}, "structure_from_the_learned_potentials": {"cell_angstrom": [10.5, 10.5, 30.0], "elements": "O O Si O Si Si Si O O O O Si O O O O O O O Si O Si O Si O Si Si O O Si O Si O O O O O Si O O Si O Si Si O O Si O O O O Si Si O O O Si O Si O O O O O O O O Si O Si Si O O O O O Hf O O Hf Hf Hf O O Hf O O O O O Hf O O Hf Hf Hf Hf O O O O O Hf O Hf O O O Hf O O O O O O O Hf Hf Hf Hf Hf O Hf Hf O O O O O O Hf O O Hf O O O Hf O O Hf O O O O O O O O O O O Nb O O Nb O O O Ta Ta O O O Nb O Nb O Nb O O Nb", "tags": "1010111001001001011010101001001001000011101110100000010011100111011000101121211111112112222112121211112112212112222211111121211111112111122111111111111111111111111111111111", "positions_angstrom": [[3.39, 1.48, 10.014], [4.858, 1.587, 7.612], [4.989, 6.82, 9.506], [4.294, 5.002, 6.69], [0.995, 2.054, 13.311], [4.307, 1.039, 11.246], [1.914, 7.879, 15.125], [9.667, 4.363, 6.095], [8.791, 8.791, 8.238], [5.241, 2.188, 11.87], [9.619, 6.216, 7.758], [8.195, 3.984, 6.716], [4.386, 5.973, 10.785], [8.882, 0.385, 5.144], [7.023, 5.058, 6.359], [2.506, 2.533, 13.688], [2.601, 3.229, 5.879], [3.295, 0.387, 12.341], [7.329, 3.29, 10.664], [2.325, 1.642, 5.98], [0.259, 3.509, 13.377], [7.65, 1.052, 5.989], [2.453, 8.861, 13.943], [9.894, 7.629, 8.494], [4.315, 8.589, 12.079], [5.708, 5.776, 6.947], [1.197, 8.036, 6.219], [8.93, 5.289, 10.226], [0.794, 8.129, 7.816], [0.125, 5.529, 6.664], [5.956, 7.953, 10.128], [8.999, 10.402, 8.244], [2.305, 1.253, 7.583], [3.538, 4.833, 13.139], [0.942, 1.291, 5.237], [7.701, 0.554, 7.541], [5.988, 5.991, 8.535], [3.509, 1.893, 8.49], [6.908, 9.263, 12.262], [8.038, 6.707, 12.123], [4.733, 5.561, 12.331], [0.524, 9.231, 5.366], [5.648, 9.029, 11.256], [3.7, 9.576, 13.223], [3.132, 4.202, 15.833], [8.339, 3.732, 8.312], [3.469, 3.677, 14.32], [3.242, 3.494, 8.499], [4.696, 9.592, 7.056], [5.389, 7.23, 6.286], [7.774, 2.646, 5.936], [4.857, 0.524, 6.354], [4.173, 8.086, 6.963], [9.897, 2.868, 10.205], [3.883, 7.493, 8.457], [3.593, 0.827, 5.371], [8.626, 3.794, 9.858], [3.004, 7.843, 16.289], [9.372, 6.454, 11.214], [1.544, 5.079, 7.324], [6.196, 0.616, 5.456], [0.031, 5.975, 12.235], [5.338, 10.459, 10.599], [9.957, 7.532, 10.131], [0.556, 6.672, 5.598], [9.355, 0.367, 9.793], [10.004, 4.598, 15.726], [10.387, 0.167, 5.724], [2.803, 8.039, 6.102], [2.924, 4.26, 7.094], [9.73, 1.452, 10.975], [10.269, 0.291, 7.334], [2.49, 2.785, 22.144], [4.973, 2.77, 21.576], [6.036, 4.526, 23.033], [9.891, 2.809, 19.502], [1.762, 6.273, 24.01], [4.971, 6.28, 21.63], [0.433, 4.584, 20.796], [1.497, 6.238, 20.296], [3.254, 4.494, 17.858], [3.346, 1.172, 18.177], [2.064, 2.84, 18.379], [8.483, 7.85, 21.97], [9.447, 1.024, 23.787], [8.448, 4.557, 22.02], [8.474, 1.192, 22.056], [6.035, 1.026, 23.04], [8.233, 2.774, 24.134], [3.091, 8.024, 23.971], [6.924, 6.279, 22.414], [5.418, 0.649, 18.49], [6.826, 1.259, 13.878], [1.762, 9.77, 24.013], [4.031, 8.016, 22.12], [6.925, 2.775, 22.415], [1.418, 2.853, 20.3], [8.231, 6.268, 24.13], [6.512, 2.529, 16.494], [7.192, 7.953, 14.773], [3.788, 1.127, 16.197], [0.644, 8.065, 20.829], [9.449, 4.524, 23.775], [2.752, 9.691, 18.472], [8.194, 3.869, 15.989], [3.087, 1.022, 23.961], [0.01, 2.766, 23.071], [9.792, 6.413, 19.567], [6.925, 9.776, 22.418], [3.131, 7.89, 20.209], [2.493, 6.276, 22.151], [8.23, 9.77, 24.14], [0.009, 6.272, 23.074], [0.009, 9.77, 23.083], [6.034, 8.026, 23.042], [0.722, 4.519, 24.847], [3.988, 4.523, 22.08], [4.027, 1.032, 22.113], [6.954, 9.829, 17.952], [8.925, 4.534, 20.032], [6.783, 6.392, 18.264], [4.801, 5.855, 18.088], [9.447, 8.024, 23.783], [9.135, 1.01, 20.122], [3.089, 4.526, 23.959], [7.399, 2.864, 20.371], [3.049, 1.086, 20.231], [4.999, 9.773, 21.569], [4.565, 3.03, 18.381], [9.082, 2.009, 16.093], [3.627, 7.777, 18.156], [0.891, 0.694, 17.268], [0.722, 1.024, 24.856], [6.471, 2.493, 18.574], [2.145, 6.207, 18.36], [1.596, 6.36, 14.562], [7.842, 8.112, 18.854], [1.761, 2.771, 24.008], [0.72, 8.019, 24.855], [8.405, 6.806, 16.943], [1.664, 9.786, 20.228], [7.949, 1.048, 18.469], [2.525, 9.762, 22.121], [2.954, 4.546, 20.221], [0.591, 1.328, 11.885], [8.485, 1.552, 12.036], [7.787, 9.836, 20.582], [7.699, 4.339, 18.081], [5.403, 6.709, 13.305], [7.954, 3.931, 13.779], [0.611, 0.996, 20.777], [7.214, 5.926, 20.2], [7.113, 9.78, 14.044], [6.549, 10.328, 16.028], [8.87, 9.541, 16.909], [9.206, 8.196, 20.152], [6.843, 5.359, 15.508], [5.591, 8.238, 18.0], [0.431, 8.387, 15.632], [6.991, 2.742, 12.451], [0.145, 5.288, 14.045], [0.599, 0.992, 14.465], [9.16, 6.519, 14.346], [4.936, 2.948, 14.388], [5.409, 1.394, 15.398], [8.914, 9.813, 14.424], [7.129, 5.968, 13.72], [10.088, 9.731, 19.427], [9.002, 7.99, 15.708], [4.92, 10.063, 14.188], [6.094, 4.639, 12.453], [10.136, 0.522, 16.031]]}, "structure_after_r2SCAN": {"cell_angstrom": [10.5, 10.5, 30.0], "elements": "O O Si O Si Si Si O O O O Si O O O O O O O Si O Si O Si O Si Si O O Si O Si O O O O O Si O O Si O Si Si O O Si O O O O Si Si O O O Si O Si O O O O O O O O Si O Si Si O O O O O Hf O O Hf Hf Hf O O Hf O O O O O Hf O O Hf Hf Hf Hf O O O O O Hf O Hf O O O Hf O O O O O O O Hf Hf Hf Hf Hf O Hf Hf O O O O O O Hf O O Hf O O O Hf O O Hf O O O O O O O O O O O Nb O O Nb O O O Ta Ta O O O Nb O Nb O Nb O O Nb", "tags": "1010111001001001011010101001001001000011101110100000010011100111011000101121211111112112222112121211112112212112222211111121211111112111122111111111111111111111111111111111", "positions_angstrom": [[3.407, 1.462, 10.008], [4.858, 1.587, 7.612], [5.02, 6.858, 9.486], [4.294, 5.002, 6.69], [1.067, 2.031, 13.205], [4.385, 1.054, 11.197], [2.022, 7.867, 15.011], [9.667, 4.363, 6.095], [8.791, 8.791, 8.238], [5.294, 2.239, 11.785], [9.619, 6.216, 7.758], [8.195, 3.984, 6.716], [4.473, 6.028, 10.796], [8.882, 0.385, 5.144], [7.023, 5.058, 6.359], [2.578, 2.538, 13.511], [2.601, 3.229, 5.879], [3.42, 0.374, 12.309], [7.425, 3.382, 10.689], [2.325, 1.642, 5.98], [0.278, 3.453, 13.28], [7.65, 1.052, 5.989], [2.563, 8.809, 13.806], [9.894, 7.629, 8.494], [4.45, 8.591, 11.976], [5.708, 5.776, 6.947], [1.197, 8.036, 6.219], [9.15, 5.249, 10.204], [0.794, 8.129, 7.816], [0.125, 5.529, 6.664], [6.035, 8.001, 10.011], [8.999, 10.402, 8.244], [2.305, 1.253, 7.583], [3.623, 4.827, 13.092], [0.942, 1.291, 5.237], [7.701, 0.554, 7.541], [5.988, 5.991, 8.535], [3.509, 1.893, 8.49], [7.044, 9.249, 12.153], [8.12, 6.635, 12.097], [4.814, 5.598, 12.328], [0.524, 9.231, 5.366], [5.768, 9.066, 11.156], [3.828, 9.54, 13.14], [3.169, 4.126, 15.706], [8.339, 3.732, 8.312], [3.557, 3.619, 14.211], [3.242, 3.494, 8.499], [4.696, 9.592, 7.056], [5.389, 7.23, 6.286], [7.774, 2.646, 5.936], [4.857, 0.524, 6.354], [4.173, 8.086, 6.963], [9.952, 2.801, 10.135], [3.883, 7.493, 8.457], [3.593, 0.827, 5.371], [8.724, 3.79, 9.833], [3.134, 7.824, 16.147], [9.476, 6.439, 11.199], [1.544, 5.079, 7.324], [6.196, 0.616, 5.456], [0.157, 5.991, 12.21], [5.453, 10.514, 10.545], [9.98, 7.563, 10.132], [0.556, 6.672, 5.598], [9.342, 0.322, 9.796], [10.123, 4.523, 15.667], [10.387, 0.167, 5.724], [2.803, 8.039, 6.102], [2.924, 4.26, 7.094], [9.758, 1.414, 10.94], [10.269, 0.291, 7.334], [2.498, 2.709, 21.96], [4.973, 2.694, 21.373], [6.026, 4.452, 22.841], [9.903, 2.725, 19.341], [1.751, 6.198, 23.818], [4.97, 6.204, 21.443], [0.447, 4.512, 20.622], [1.508, 6.172, 20.11], [3.28, 4.433, 17.722], [3.255, 1.095, 17.93], [2.042, 2.81, 18.199], [8.467, 7.796, 21.783], [9.436, 0.95, 23.595], [8.439, 4.488, 21.836], [8.456, 1.094, 21.877], [6.024, 0.952, 22.848], [8.222, 2.7, 23.942], [3.081, 7.95, 23.779], [6.914, 6.204, 22.222], [5.422, 0.572, 18.182], [6.879, 1.236, 13.798], [1.751, 9.696, 23.821], [4.028, 7.94, 21.942], [6.914, 2.701, 22.223], [1.423, 2.776, 20.121], [8.22, 6.194, 23.938], [6.612, 2.483, 16.356], [7.347, 7.948, 14.702], [3.77, 1.09, 15.969], [0.657, 7.999, 20.666], [9.438, 4.45, 23.583], [2.813, 9.589, 18.328], [8.318, 3.779, 15.887], [3.077, 0.948, 23.769], [-0.0, 2.692, 22.879], [9.835, 6.342, 19.405], [6.914, 9.702, 22.226], [3.143, 7.801, 20.048], [2.493, 6.194, 21.973], [8.22, 9.696, 23.948], [-0.001, 6.197, 22.882], [-0.002, 9.696, 22.891], [6.024, 7.952, 22.85], [0.711, 4.445, 24.655], [3.987, 4.45, 21.898], [4.013, 0.962, 21.917], [7.008, 9.754, 17.806], [8.939, 4.461, 19.856], [6.844, 6.298, 18.021], [4.852, 5.774, 17.937], [9.436, 7.95, 23.591], [9.141, 0.943, 19.959], [3.079, 4.452, 23.767], [7.407, 2.787, 20.201], [3.045, 1.029, 20.015], [4.996, 9.701, 21.372], [4.553, 2.925, 18.185], [9.247, 1.923, 16.042], [3.704, 7.694, 18.012], [1.105, 0.628, 17.168], [0.711, 0.95, 24.664], [6.457, 2.414, 18.406], [2.179, 6.161, 18.183], [1.686, 6.339, 14.516], [7.886, 8.022, 18.662], [1.75, 2.697, 23.816], [0.71, 7.944, 24.663], [8.628, 6.745, 16.842], [1.672, 9.715, 20.041], [7.95, 0.987, 18.321], [2.526, 9.696, 21.933], [2.972, 4.479, 20.032], [0.632, 1.262, 11.821], [8.523, 1.556, 12.007], [7.756, 9.763, 20.366], [7.778, 4.26, 17.948], [5.474, 6.726, 13.332], [8.016, 3.919, 13.78], [0.617, 0.917, 20.616], [7.234, 5.869, 20.003], [7.288, 9.795, 13.926], [6.704, 10.297, 15.878], [8.979, 9.504, 16.784], [9.224, 8.109, 19.977], [6.954, 5.385, 15.546], [5.664, 8.149, 17.785], [0.572, 8.449, 15.526], [7.029, 2.761, 12.42], [0.262, 5.238, 13.987], [0.746, 0.974, 14.394], [9.28, 6.446, 14.288], [5.02, 2.88, 14.304], [5.467, 1.296, 15.328], [9.074, 9.822, 14.282], [7.211, 5.976, 13.731], [10.092, 9.66, 19.26], [9.147, 7.944, 15.62], [5.044, 9.995, 14.121], [6.163, 4.666, 12.477], [10.304, 0.448, 15.937]]}, "run_times": ["melt and quench of 2 cells with the learned potential PET-MAD, 64 runs (172 atoms): 2,526 to 6,703 s each on 4 vCPUs (AMD EPYC, Intel Xeon).", "r²SCAN relaxation, 128 runs (172 atoms): 105 to 1,336 s each on 16 vCPUs (AMD EPYC, Intel Xeon).", "HSE06 single point, 4 runs (172 atoms): 536 to 884 s each on 16 vCPUs (AMD EPYC)."]}